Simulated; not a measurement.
{"formula": "BaSrAuN", "space_group": "Cmcm", "property": "spin–orbit splittings at the band edges", "method": {"name": "r²SCAN with spin–orbit coupling", "program": "dft", "known_error": "In our tests on 11 semiconductors with no atom heavier than tellurium, r²SCAN's split-off energies were typically 5% under the measured ones (in Carrier and Wei, arXiv:cond-mat/0403409), while its gaps are usually too narrow, and its spin splittings have had only one test against measurement (Sakano et al., arXiv:1205.3005)."}, "notes": ["The bands, and so the gap, were made self-consistent with spin–orbit coupling, with no atom moved.", "The crystal has an inversion, which with time reversal keeps every level twofold, so no band's spins are split.", "Coordinates of k are in the reciprocal axes of the conventional cell.", "The remaining notes are on the crystal's structure and ground state.", "The ground state's two gaps alone don't show whether spin–orbit coupling has inverted the bands."], "caution": "The crystal's structure or ground state is in some doubt; see the notes after the results.", "structure": {"cell": {"a": 3.85, "b": 19.541, "c": 5.303}, "sites": [["Ba", "4c", 0, 0.1005, 0.25], ["Sr", "4c", 0, 0.2846, 0.25], ["Au", "4c", 0, 0.457, 0.25], ["N", "4c", 0, 0.6966, 0.25]], "relaxed_in": "r²SCAN+rVV10", "starting_structure": "a calculated one, made by putting other elements into a structure from the Materials Project or the Crystallography Open Database and relaxing it with the learned potential PET-OMat"}, "values": {"r²SCAN_gap_without_the_coupling_eV": 0.17, "r²SCAN_gap_with_the_coupling_eV": 0.17, "valence_top_at": "near k = (0.5, 0, 0.1)", "conduction_bottom_at": "near k = (0.48, 0.98, 0)", "valence_spin_splitting_meV": 0, "valence_spin_splitting_coefficient_α_eV_Å": 0, "conduction_spin_splitting_meV": 0, "conduction_spin_splitting_coefficient_α_eV_Å": 0}, "ground_state": {"method": "r²SCAN+rVV10", "program": "dft", "energy_above_hull_meV_per_atom": 0, "magnetic_order": "none"}, "notes_on_the_results": {"notes": ["Without the coupling, neither edge is a threefold level that lies clear of the other bands, so no split-off energy is given.", "The remaining notes are on the crystal's structure and ground state.", "In r²SCAN+rVV10, a gap as narrow as this crystal's is often half the real one, or less."]}, "run_times": {"this_property": ["r²SCAN single point, 2 runs (8 atoms): 8 s (48 k-points) and 15 s (200 k-points) on 4 vCPUs (AMD EPYC).", "r²SCAN single point with band energies, 4 runs (8 atoms, 120 k-points): from 12 s (bands at 27 k-points) to 23 s (bands at 124 k-points) on 4 vCPUs (AMD EPYC), summing to 63 s.", "r²SCAN+SOC single point with band energies (8 atoms, 80 k-points, with a search for the band edges over many further k-points): 25 s on 16 vCPUs (Intel Xeon).", "Together these used 12 vCPU-minutes."]}}